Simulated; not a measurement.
{"formula": "MnSeO4", "space_group": "Pmn2_1", "property": "band gap and magnetic moments under pressure", "method": {"name": "r²SCAN+U (U = 1.7 eV on Mn), from cells of slightly less and more volume with the shape and atoms relaxed, at 0 K", "program": "dft", "known_error": "In our tests of r²SCAN on nine mostly stiff crystals without moments, the gap's dE/d ln V was on average 1.0 eV from the measured one and its dE/dP 7 meV per GPa, though a soft crystal's error per GPa can be many times that, and those tests say nothing of a magnet's slopes."}, "notes": ["The remaining notes are on the crystal's structure and ground state.", "In our tests on oxides of divalent Mn or Ni, the gap in r²SCAN with a U was mostly too narrow, by up to 1.8 eV.", "r²SCAN+U can choose the wrong magnetic order, or give one to a crystal that really has none."], "values": {"gap_slope_with_pressure_meV_per_GPa": -39.7, "gap_slope_with_log_volume_eV": 2.7, "least_direct_gap_slope_with_log_volume_eV": 2.31, "log_moment_slope_with_log_volume": 0.04, "hydrostatic_bulk_modulus_GPa": 68.0}, "structure": {"cell": {"a": 6.27, "b": 4.963, "c": 4.887}, "sites": [["Mn", "2a", 0, 0.0766, 0], ["Se", "2a", 0, 0.6547, 0.4438], ["O", "2a", 0, 0.3407, 0.3493], ["O", "2a", 0, 0.6895, 0.7762], ["O", "4b", 0.2053, 0.8194, 0.3053]], "relaxed_in": "r²SCAN+U (U = 1.7 eV on Mn)", "starting_structure": "a calculated one from the Alexandria database"}, "ground_state": {"method": "r²SCAN+U", "program": "dft", "energy_above_hull_meV_per_atom": 82, "band_gap_eV": 2.93, "magnetic_order": "antiferromagnetic"}, "notes_on_the_results": {"notes": ["With 2% less and more volume (steps of 0.02 in ln V), and the shape and atoms relaxed, in the same magnetic order, the pressure changes by +1.43 and −1.29 GPa, which is a bulk modulus of 68.0 GPa. Each 1% of volume changes a by 0.23%, b by 0.42% and c by 0.35%.", "The r²SCAN+U gap changes by −53 meV when squeezed and by +55 meV when stretched, so dE/d ln V is 2.70 eV and dE/dP is −39.7 meV per GPa.", "The least direct gap changes by −47 meV when squeezed and by +45 meV when stretched, so its dE/d ln V is 2.31 eV and its dE/dP is −34.0 meV per GPa.", "The integral of the spin density's size, which is 0.82 μB per atom, changes by −0.07% when squeezed and by +0.07% when stretched, so d ln m/d ln V is 0.04.", "The remaining notes are on the crystal's structure and ground state.", "Another structure of this formula, a measured one (COD 1537317) in space group Pnma, lies 22 meV per atom below the crystal."]}, "run_times": {"this_property": ["r²SCAN+U relaxation in a fixed cell, 6 runs (24 atoms, 120 k-points, spin-polarised): from 22 s (4 steps) to 85 s (5 steps) on 16 vCPUs, summing to 5.8 min.", "r²SCAN+U single point with band energies, 3 runs (24 atoms, 120 k-points, bands at 52 k-points, spin-polarised): 55 to 66 s each on 16 vCPUs (Intel Xeon), summing to 3.0 min.", "Together these used 2.3 vCPU-hours."]}}